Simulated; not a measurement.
{"material": "amorphous SiO₂/largely crystalline HfO₂ with an oxide layer of 75% Ce and 25% Tc", "family": "dipole layers between amorphous silica and largely crystalline hafnia", "design": {"dopant": "Ce", "codopant": "Tc", "share": 25}, "added_cations_1e14_per_cm2": {"Ce": 5.44, "Tc": 1.81}, "method": "Learned potentials made this structure. NEP89 quenched the two films, and PET-MAD relaxed them, and then, with every mass set to 25 u, melted the middle of the stack at 5000 K, held it at 3200 K for 4.5 ps, cooled it to 1400 K in 9 ps and then to 100 K, and relaxed it. r²SCAN at 500 eV (PAW, Γ point, dipole correction) then relaxed it for up to 12 steps, towards 0.12 eV/Å. Atoms tagged 0 stayed where the potentials put them, and those tagged 2 moved as one body. The undoped stacks' and crystalline oxides' values were calculated beforehand in the DFT code, with the same PAW files. A threshold shift is the vacuum step of a blank, which is the same stack with a layer of HfO₂, less this stack's. In trials with Tc alone, no chain of bonds joined the silica to the hafnia in 8 of 11 cells. The shift of such a cell is that of two separate faces with the oxide between them, and not of a bonded gate stack.", "check_against_measurements": "This method missed its check: for six elements, differences between mean shifts were 0.32 V off, where 0.25 was allowed and predicting no change gives 0.44. That supports a large change's direction, and not its size. The other quantities are unchecked. No measured shift was compared for Ce. No measured shift was compared for Tc.", "limits": "There is no silicon channel, gate metal or fixed charge, and the layer was put at the interface by hand. The potentials have no explicit long-range electrostatics. PET-MAD's energies favour large dipoles more than r²SCAN's do, so it probably exaggerates differences between layers. The slab's free faces can set its gap. The melt's height is fixed by an assumed volume for each oxide, which the added thickness mostly repeats.", "note": "This is one small glass. Its step scatters from glass to glass by 0.6 to 1.2 V, depending on the layer, so only the mean of many is a prediction. A state's shares are as the DFT code divides it among the atoms, and another division would give other shares.", "zero_of_the_shifts": "The blank only adds HfO₂ to HfO₂, which should shift nothing, yet its vacuum step lies 0.26 ± 0.05 V from that of the stack with no layer, for an unknown cause. So the zero of these shifts is unsure by about that much, and those from the blank were mostly more negative than the measured ones.", "threshold_shift_of_all_cells_V": {"mean": -0.52, "standard_error": 0.061, "cells": 114, "mean_from_the_stack_with_no_layer": -0.253}, "r2SCAN": {"vacuum_step_hafnia_less_silica_eV": -0.969, "slab_gap_eV": 0.369, "highest_filled_state_shares": {"O": 0.26, "Si": 0.03, "Hf": 0.0, "Ce": 0.0, "Tc": 0.71}, "lowest_empty_state_shares": {"O": 0.28, "Si": 0.0, "Hf": 0.01, "Ce": 0.44, "Tc": 0.28}, "threshold_shift_V": -0.298, "largest_force_left_eV_per_angstrom": 0.138, "dopants": {"Ce": {"effective_coordination_number": 5.0, "oxygen_bond_angstrom": 2.222, "share_of_its_oxygens_on_Si": 0.44, "share_of_its_oxygens_on_Hf": 0.56}, "Tc": {"effective_coordination_number": 3.68, "oxygen_bond_angstrom": 1.761, "share_of_its_oxygens_on_Si": 0.38, "share_of_its_oxygens_on_Hf": 0.25}}, "Si_O_Si_bridges": 39, "oxygens_on_one_Si": 18, "O_O_bonds": 1}, "structure_from_the_learned_potentials": {"cell_angstrom": [10.5, 10.5, 30.0], "elements": "O O Si O O O O O O Si Si O Si Si Si O O O Si O O O Si O O O Si Si O O Si O O O Si O Si O O Si O O O O O Si O Si O Si Si O O Si Si Si O O O O O Si O O O O Si Si O O O O Hf O O Hf Hf O O Hf O O O Hf O O O O O O O O O Hf O O O Hf Hf O O Hf O Hf O O Hf O Hf O Hf O O O Hf O Hf Hf O O O O O Hf Hf O Hf Hf Hf Hf O O O O O O Hf O O O O Hf O O O O O O Ce O O O O O Tc O Ce O Ce Ce Ce O O O Ce O O Tc O O O", "tags": "011110111000001011111011111000010110111000100010011000110110111011010101211221211111222112112222112221111222212121111222221121121111112211222222111111111111111111111111111", "positions_angstrom": [[4.499, 5.243, 7.937], [1.697, 2.93, 9.942], [0.794, 10.209, 17.43], [0.887, 6.356, 13.308], [2.384, 7.916, 11.643], [5.368, 9.921, 7.766], [6.358, 9.407, 14.795], [6.886, 3.847, 12.609], [0.007, 9.696, 10.002], [0.792, 3.009, 8.587], [7.914, 2.068, 6.313], [8.447, 5.785, 8.446], [2.76, 0.124, 5.572], [0.438, 2.083, 5.802], [7.834, 7.094, 9.119], [2.792, 8.955, 5.159], [1.622, 5.408, 10.97], [8.207, 8.595, 8.52], [2.051, 6.435, 12.2], [6.311, 6.259, 11.768], [5.412, 2.467, 17.604], [0.823, 3.657, 5.418], [3.776, 8.237, 10.796], [6.105, 1.061, 9.793], [8.825, 3.364, 14.664], [8.328, 1.888, 10.972], [1.34, 3.848, 11.258], [3.788, 9.513, 7.96], [1.086, 4.467, 7.868], [6.609, 2.054, 5.308], [2.963, 7.455, 5.99], [3.925, 6.774, 10.058], [4.731, 3.863, 5.682], [9.008, 6.5, 15.925], [5.007, 5.852, 9.349], [4.02, 1.155, 5.154], [3.331, 4.151, 13.405], [3.42, 5.711, 12.855], [1.856, 8.96, 17.418], [8.201, 5.135, 6.989], [9.337, 1.757, 5.56], [6.716, 5.608, 6.42], [8.048, 4.51, 10.56], [8.079, 3.522, 7.017], [2.84, 0.066, 7.192], [6.01, 0.874, 8.182], [6.251, 6.887, 9.095], [5.057, 2.26, 5.84], [9.622, 5.495, 6.219], [9.055, 3.265, 10.566], [7.008, 0.968, 11.137], [3.342, 8.028, 7.467], [1.396, 0.926, 5.112], [5.08, 5.308, 6.407], [5.991, 2.702, 13.327], [6.631, 4.78, 11.31], [7.493, 1.018, 7.503], [4.934, 8.558, 11.872], [9.964, 9.556, 16.777], [1.676, 6.366, 6.007], [5.46, 4.516, 10.203], [4.854, 9.439, 15.486], [9.769, 3.029, 9.159], [4.261, 6.503, 5.609], [3.581, 9.37, 9.602], [8.348, 6.68, 13.258], [0.707, 5.04, 6.356], [7.73, 2.829, 15.741], [0.707, 1.94, 7.384], [2.067, 3.46, 12.638], [5.08, 1.998, 7.453], [4.274, 7.937, 15.225], [9.008, 4.602, 23.349], [5.504, 10.163, 21.183], [1.002, 2.391, 14.819], [3.756, 2.015, 24.454], [7.256, 2.016, 24.456], [2.001, 2.147, 21.097], [5.505, 5.964, 24.829], [4.125, 5.951, 15.9], [1.985, 10.09, 21.232], [8.966, 7.383, 20.953], [7.621, 5.44, 18.937], [2.075, 8.802, 19.588], [0.252, 8.739, 23.073], [9.009, 3.16, 24.878], [3.756, 8.738, 23.07], [3.684, 7.619, 19.179], [2.143, 3.448, 17.346], [3.76, 6.016, 22.871], [7.173, 10.363, 19.004], [10.422, 2.626, 19.801], [7.25, 8.737, 23.071], [9.001, 9.851, 23.356], [7.254, 6.018, 22.871], [9.002, 0.716, 24.828], [1.841, 4.856, 21.232], [0.174, 6.326, 20.731], [5.504, 9.854, 23.359], [7.26, 3.488, 23.062], [2.005, 3.157, 24.872], [0.314, 0.931, 20.782], [8.982, 0.183, 21.184], [5.281, 3.552, 19.327], [5.379, 2.155, 20.805], [0.256, 6.018, 22.869], [5.509, 4.604, 23.347], [5.505, 0.719, 24.835], [0.253, 7.261, 24.459], [3.494, 2.377, 19.187], [3.754, 7.262, 24.459], [3.616, 10.289, 19.171], [9.0, 8.406, 24.883], [5.589, 4.842, 21.109], [8.94, 3.84, 18.967], [0.405, 7.664, 19.136], [7.409, 6.228, 20.804], [0.254, 2.015, 24.453], [2.004, 5.962, 24.825], [3.758, 3.486, 23.061], [2.004, 0.716, 24.826], [0.252, 0.767, 22.869], [6.304, 2.695, 14.897], [7.144, 0.955, 20.687], [7.251, 7.262, 24.46], [0.272, 5.075, 18.968], [1.848, 3.631, 19.658], [2.004, 9.849, 23.354], [7.078, 6.043, 16.908], [3.826, 6.262, 20.745], [5.268, 9.803, 17.053], [5.222, 5.449, 17.449], [7.495, 2.684, 19.636], [3.933, 0.224, 15.179], [3.762, 0.767, 22.872], [2.004, 8.405, 24.882], [3.697, 1.021, 20.783], [3.609, 4.797, 19.418], [7.252, 0.768, 22.872], [0.256, 3.487, 23.059], [5.501, 8.409, 24.888], [2.008, 4.601, 23.347], [9.005, 5.964, 24.827], [5.507, 3.162, 24.874], [9.936, 2.734, 17.303], [8.663, 7.374, 10.528], [6.053, 5.979, 15.061], [7.957, 1.304, 16.27], [0.585, 6.99, 17.128], [6.948, 7.825, 17.943], [2.392, 6.316, 16.842], [8.078, 7.606, 15.691], [7.62, 9.946, 11.267], [5.669, 7.337, 20.779], [8.937, 9.214, 10.185], [1.504, 1.035, 16.883], [3.828, 1.324, 17.077], [7.756, 3.972, 16.945], [9.537, 5.233, 13.757], [7.766, 9.794, 16.801], [6.266, 7.565, 13.401], [0.609, 10.404, 19.065], [10.235, 3.664, 11.64], [4.495, 3.137, 12.981], [5.5, 8.866, 19.206], [2.02, 7.349, 21.048], [3.356, 4.305, 15.002], [0.773, 3.165, 16.276], [9.024, 4.777, 21.088], [6.264, 1.317, 12.512], [0.379, 4.826, 15.833]]}, "structure_after_r2SCAN": {"cell_angstrom": [10.5, 10.5, 30.0], "elements": "O O Si O O O O O O Si Si O Si Si Si O O O Si O O O Si O O O Si Si O O Si O O O Si O Si O O Si O O O O O Si O Si O Si Si O O Si Si Si O O O O O Si O O O O Si Si O O O O Hf O O Hf Hf O O Hf O O O Hf O O O O O O O O O Hf O O O Hf Hf O O Hf O Hf O O Hf O Hf O Hf O O O Hf O Hf Hf O O O O O Hf Hf O Hf Hf Hf Hf O O O O O O Hf O O O O Hf O O O O O O Ce O O O O O Tc O Ce O Ce Ce Ce O O O Ce O O Tc O O O", "tags": "011110111000001011111011111000010110111000100010011000110110111011010101211221211111222112112222112221111222212121111222221121121111112211222222111111111111111111111111111", "positions_angstrom": [[4.499, 5.243, 7.937], [1.657, 2.876, 9.959], [0.178, 10.355, 17.386], [0.539, 6.355, 13.134], [2.228, 7.873, 11.572], [5.368, 9.921, 7.766], [5.923, 9.666, 14.8], [6.884, 3.916, 12.651], [0.008, 9.6, 10.056], [0.792, 3.009, 8.587], [7.914, 2.068, 6.313], [8.447, 5.785, 8.446], [2.76, 0.124, 5.572], [0.438, 2.083, 5.802], [7.844, 7.09, 9.165], [2.792, 8.955, 5.159], [1.593, 5.333, 10.964], [8.177, 8.629, 8.671], [1.829, 6.428, 12.174], [6.184, 6.301, 11.859], [4.738, 2.721, 17.549], [0.823, 3.657, 5.418], [3.64, 8.221, 10.77], [6.042, 1.059, 9.783], [8.592, 3.415, 14.877], [8.208, 1.99, 10.924], [1.27, 3.783, 11.274], [3.788, 9.513, 7.96], [1.086, 4.467, 7.868], [6.609, 2.054, 5.308], [2.963, 7.455, 5.99], [3.89, 6.763, 10.058], [4.731, 3.863, 5.682], [8.434, 6.682, 15.943], [4.995, 5.86, 9.349], [4.02, 1.155, 5.154], [3.158, 4.145, 13.451], [3.109, 5.778, 13.07], [1.253, 9.111, 17.402], [8.201, 5.135, 6.989], [9.337, 1.757, 5.56], [6.716, 5.608, 6.42], [8.046, 4.632, 10.648], [8.079, 3.522, 7.017], [2.84, 0.066, 7.192], [6.01, 0.874, 8.182], [6.254, 6.873, 9.127], [5.057, 2.26, 5.84], [9.622, 5.495, 6.219], [8.998, 3.33, 10.539], [6.939, 1.009, 11.127], [3.342, 8.028, 7.467], [1.396, 0.926, 5.112], [5.08, 5.308, 6.407], [5.864, 2.805, 13.269], [6.582, 4.863, 11.35], [7.493, 1.018, 7.503], [4.735, 8.598, 11.893], [9.384, 9.668, 16.702], [1.676, 6.366, 6.007], [5.464, 4.535, 10.214], [4.366, 9.655, 15.357], [9.751, 3.104, 9.147], [4.261, 6.503, 5.609], [3.517, 9.366, 9.588], [8.181, 6.895, 13.333], [0.707, 5.04, 6.356], [7.351, 2.946, 15.832], [0.707, 1.94, 7.384], [1.964, 3.386, 12.662], [5.08, 1.998, 7.453], [3.873, 8.144, 14.993], [8.304, 4.725, 23.316], [4.805, 10.26, 21.137], [0.549, 2.572, 14.811], [3.053, 2.138, 24.421], [6.553, 2.139, 24.423], [1.312, 2.259, 21.046], [4.802, 6.087, 24.796], [3.613, 6.141, 15.627], [1.286, 10.213, 21.201], [8.296, 7.523, 20.899], [6.912, 5.576, 18.926], [1.389, 8.922, 19.577], [-0.451, 8.862, 23.04], [8.306, 3.283, 24.845], [3.052, 8.861, 23.037], [2.957, 7.714, 19.158], [1.474, 3.64, 17.297], [3.057, 6.139, 22.838], [6.427, 10.52, 18.964], [9.704, 2.752, 19.836], [6.547, 8.86, 23.038], [8.297, 9.974, 23.323], [6.551, 6.141, 22.838], [8.298, 0.839, 24.796], [1.183, 4.976, 21.186], [-0.507, 6.453, 20.694], [4.8, 9.977, 23.326], [6.557, 3.611, 23.03], [1.302, 3.28, 24.839], [-0.391, 1.049, 20.75], [8.28, 0.286, 21.144], [4.606, 3.632, 19.387], [4.674, 2.256, 20.837], [-0.447, 6.142, 22.836], [4.805, 4.727, 23.314], [4.801, 0.842, 24.802], [-0.45, 7.384, 24.426], [2.83, 2.472, 19.145], [3.051, 7.385, 24.426], [2.939, 10.385, 19.133], [8.297, 8.529, 24.85], [4.884, 4.964, 21.09], [8.261, 3.98, 18.988], [-0.243, 7.765, 19.063], [6.726, 6.387, 20.784], [-0.449, 2.138, 24.42], [1.3, 6.085, 24.792], [3.055, 3.609, 23.028], [1.301, 0.838, 24.793], [-0.451, 0.89, 22.836], [6.042, 2.768, 14.848], [6.443, 1.06, 20.666], [6.547, 7.385, 24.427], [-0.389, 5.186, 18.966], [1.171, 3.74, 19.622], [1.3, 9.972, 23.321], [6.484, 6.212, 16.903], [3.132, 6.368, 20.706], [4.631, 9.94, 16.972], [4.558, 5.906, 17.302], [6.785, 2.817, 19.645], [3.454, 0.447, 15.046], [3.059, 0.89, 22.839], [1.301, 8.528, 24.849], [2.996, 1.114, 20.744], [2.95, 4.911, 19.358], [6.548, 0.891, 22.839], [-0.447, 3.61, 23.026], [4.798, 8.532, 24.855], [1.305, 4.724, 23.314], [8.301, 6.087, 24.794], [4.804, 3.285, 24.841], [9.38, 2.927, 17.36], [8.639, 7.324, 10.598], [5.62, 6.08, 14.942], [7.471, 1.464, 16.483], [0.032, 7.191, 17.026], [6.424, 8.008, 17.947], [1.824, 6.59, 16.412], [7.501, 7.759, 15.656], [7.57, 10.019, 11.325], [4.975, 7.453, 20.705], [8.944, 9.184, 10.35], [0.9, 1.172, 16.847], [3.212, 1.503, 16.986], [7.189, 4.15, 16.952], [9.179, 5.301, 13.631], [7.162, 9.916, 16.841], [6.03, 7.715, 13.457], [-0.07, 10.539, 19.013], [10.169, 3.629, 11.647], [4.432, 3.376, 12.859], [4.78, 8.978, 19.121], [1.314, 7.48, 21.04], [3.131, 4.204, 15.048], [0.118, 3.386, 16.213], [8.325, 4.919, 21.058], [6.126, 1.424, 12.454], [-0.142, 5.068, 15.749]]}, "run_times": ["melt and quench of 2 cells with the learned potential PET-MAD, 64 runs (171 atoms): 2,659 to 7,281 s each on 4 vCPUs (AMD EPYC, Intel Xeon).", "r²SCAN relaxation, 127 runs (171 atoms): 703 to 15,956 s each on 16 vCPUs (AMD EPYC, Intel Xeon).", "HSE06 single point, 4 runs (171 atoms): 905 to 3,491 s each on 16 vCPUs (AMD EPYC, Intel Xeon).", "r²SCAN relaxation, with no result as it passed its time limit: 21,604 s on 16 vCPUs (AMD EPYC)."]}